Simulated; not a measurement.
{"step": "BBB* → B2* + B*", "face": "Rh(211)", "about": "Part of a survey of atoms and small clusters of C, B, Si and P, some with N or O, which a precursor or co-reactant might leave in the thermal atomic layer deposition of Rh on itself. The slab was cut from the crystal at rev-vdW-DF2's lattice (a = 3.811 Å), and is 8.4 Å thick, with its lowest 50% of atoms held. It has (111) terraces three atoms wide, between (100) steps. In rev-vdW-DF2's tests of this slab with Cl, CO and an adatom, a finer k-mesh than the energies' moved an energy of adsorption by up to 0.02 eV (1.3%), a wider cell (where the site was the same) by 0.006 eV (0.4%), and more held layers by 0.03 eV (1.7%), where the percentages are of those energies' mean size. The clean slab has no moment in rev-vdW-DF2, but r²SCAN+rVV10 has a magnetic state that is 2 meV an atom lower, which isn't used.", "method": "Plane-wave PAW DFT in our DFT code. rev-vdW-DF2 made the structures and vibrations, from starts that learned potentials proposed, and r²SCAN+rVV10, optB88-vdW and RPBE are single points on those structures. optB88-vdW is close kin to rev-vdW-DF2, so their agreement shows little, and RPBE has no dispersion, so it binds large fragments too weakly. A star marks what is adsorbed. Each fragment is alone in its cell on a clean face, where a film that grows is crowded and rough. Energies are electronic, with no zero-point energy unless they say so. The slab is Rh72, with its lowest 36 atoms held, in a cell of 1.07 nm² by 22.5 Å, with a dipole correction. Its k-mesh is 2×2 shifted for structures and 3×3 for energies, which are extrapolated from a Gaussian smearing of 0.2 eV. Each energy had a search for lower electronic states. rev-vdW-DF2's also tested for a magnet, and the other methods have spin only where it found one. Wavenumbers are with the slab held still, so by the reduced mass the stretch of a bond to one of its atoms is too low, by up to about half where that atom is much the lighter. Reactants and products are each at their lowest found, and apart, from runs that aren't among those timed here. Atoms count as bonded within 1.22 times the sum of their covalent radii plus 0.1 Å, and hollows of different stacking aren't told apart.", "search": "The learned potential PET-MAD began 18 scans and 40 guesses with the bonds half made, and refined the lowest, which it also tried at 24 other places. Another learned potential climbed from 32 copies of the lowest tops. DFT tried 4 of the lowest paths, and a lower one may exist. Moves between sites and conformers are taken to be faster than the step. One calculator jumped between all these structures, which is the likely cause of any warning on its trajectory's energy.", "known_errors": ["Against 15 barriers of small molecules on Ru, Rh, Ir and NiAl, derived from measurements (three are those of functionals that match molecular beams, one of them RPBE), the mean absolute error was 0.41 eV (46% of the mean size) in rev-vdW-DF2, 0.50 (55%) in r²SCAN+rVV10, 0.35 (39%) in optB88-vdW and 0.16 (18%) in RPBE. On average rev-vdW-DF2 put the 7 from the gas 0.56 eV (77%) too low, the 5 splittings on the surface 0.29 eV (31%) too low and the 3 recombinations 0.28 eV (22%) too high. In rev-vdW-DF2, 29 differences between them of over 0.2 eV (0.87 on average) were 58% off, and 86% had the right sign. So rev-vdW-DF2 missed our pass mark (0.2 eV and 25%, with differences under 50% off and 85% right in sign). RPBE met it. Trends between faces are barely tested. No measured case had a halogen, a precursor or a large ligand, or was on Mo or a silicide.", "No measured case had B, Si, P, a bare cluster or a C–C scission, and the error in an energy of formation grows with each atom.", "A random 162 steps were searched again on PET-MAD alone, about three times as hard and from another seed. In rev-vdW-DF2 its top was over 0.1 eV lower (about 14% of a typical barrier) in 24, and that much higher in 11. Only 10 of the lower ones were converged saddles that lead to the products, and those were at most 0.5 eV lower.", "As a test of the program alone, VASP made r²SCAN+rVV10 single points on the same structures for 1099 steps of smaller fragments without spin. Its barriers differed from our DFT code's by a mean 0.004 eV (0.6% of their mean size), and by at most 0.03."], "outcome": "The top is a saddle that was converged on DFT's forces, with a negative curvature along its mode. DFT relaxations from its two sides gave the structures before and after it. Those could stop at 0.05 eV/Å, so either may be a shelf and no true minimum.", "top_above_the_reactants_eV": {"rev-vdW-DF2": 0.24, "r²SCAN+rVV10": 0.21, "optB88-vdW": 0.3, "RPBE": 0.55, "range": "0.34 eV, 105% of their mean size (0.09 eV without RPBE)"}, "reaction_energy_eV": {"rev-vdW-DF2": -0.3, "r²SCAN+rVV10": -0.43, "optB88-vdW": -0.25, "RPBE": 0.04, "range": "0.47 eV, 184% of their mean size (0.18 eV without RPBE)", "signs": "differ, but only by RPBE's"}, "rates": {"about": "By transition-state theory, at kT/h over the highest in free energy of the top and the two sides, with no tunnelling, diffusion or count of equivalent paths. Where two fragments meet, a constant is per site, and is to be multiplied by both coverages. The adsorbate's atoms vibrate harmonically on a rigid slab, with imaginary modes and those under 50 cm⁻¹ raised to that, which understates the entropy of what is loosely bound.", "°C": [200, 300, 400], "forward": {"rev-vdW-DF2_zero_point_change_to_the_top_eV": -0.04, "rev-vdW-DF2_prefactor_over_the_top_at_300_°C_per_s": "4.7e+12", "log10_rate_constant_per_s": {"rev-vdW-DF2": [10.5, 10.9, 11.2], "r²SCAN+rVV10": [10.8, 11.2, 11.4], "optB88-vdW": [9.9, 10.4, 10.8], "RPBE": [7.2, 8.1, 8.9], "range": [3.6, 3.1, 2.5], "range_without_RPBE": [0.9, 0.8, 0.6]}}, "backward": {"rev-vdW-DF2_zero_point_change_to_the_top_eV": -0.02, "rev-vdW-DF2_prefactor_over_the_top_at_300_°C_per_s": "6.9e+12", "log10_rate_constant_per_s": {"rev-vdW-DF2": [7.3, 8.3, 9.0], "r²SCAN+rVV10": [6.3, 7.4, 8.3], "optB88-vdW": [7.2, 8.2, 8.9], "RPBE": [7.6, 8.5, 9.2], "range": [1.3, 1.1, 0.9], "range_without_RPBE": [1.0, 0.9, 0.7]}}}, "in_rev-vdW-DF2": {"apart": {"BBB*": "B to 6 Rh (×2); B to 4 Rh", "B*": "B to 5 Rh", "B2*": "B to 3 Rh; B to 4 Rh"}, "along_the_path": {"before": {"eV_against_the_top_on_the_structures_mesh": -0.21, "parting_B1–B2_Å": 1.77, "bonded": "B to 5 Rh (×2); B to 4 Rh"}, "top": {"eV_against_the_top_on_the_structures_mesh": 0.0, "parting_B1–B2_Å": 2.39, "bonded": "B to 5 Rh; B to 3 Rh; B to 4 Rh"}, "after": {"eV_against_the_top_on_the_structures_mesh": -0.04, "parting_B1–B2_Å": 2.71, "bonded": "B to 5 Rh; B to 3 Rh; B to 4 Rh"}}, "at_the_top": {"bonds_to_the_slab_Å": {"B1–Rh(s)": [2.0, 2.02, 2.03, 2.13, 2.53], "B2–Rh(s)": [2.03, 2.08, 2.08], "B3–Rh(s)": [2.1, 2.18, 2.19, 2.22]}, "own_bonds_Å": {"B2–B3": 1.83}, "bader_charge_e": 0.51, "bader_charges_e": {"B1": 0.27, "B2": 0.11, "B3": 0.13}, "work_function_eV": {"clean": 5.15, "with_it": 5.29}, "d_band_centre_of_the_bonded_atoms_when_clean_eV": -1.82, "largest_move_of_a_slab_atom_Å": 0.22, "wavenumbers_cm-1": "205 281 340 391 414 500 512 570 599", "structure_Å": "B1 0.00 0.00 -0.15; B2 -0.10 2.33 0.34; B3 -1.91 2.09 0.17; Rh(s) -0.97 -1.07 -2.23; Rh(s) 1.56 -0.22 -1.39; Rh(s) -0.62 1.52 -1.50; Rh(s) -2.01 -0.10 0.17; Rh(s) 0.07 -2.00 0.10; Rh(s) 1.79 2.34 -0.52; Rh(s) -0.33 4.12 -0.59; Rh(s) -2.73 3.25 -1.38; Rh(s) -4.06 1.55 0.05"}}, "doubts": ["Some of these results are doubtful; see the notes after them."], "notes_on_the_results": {"doubts": ["BBB* moves an atom of the slab by 1.37 Å, so it doesn't simply lie on the face as that was cut.", "On a rigid slab the saddle has no imaginary mode, so its lowest one is left out of the rates."]}, "run_times": ["a search for a fragment's poses with the learned potential PET-MAD (75 atoms): 401 s on 16 vCPUs (AMD EPYC).", "a search for a step's saddles with the learned potential PET-MAD (75 atoms): 938 s on 16 vCPUs (Intel Xeon).", "rev-vdW-DF2 search for a saddle and its ends in our DFT code, with the learned potential PET-MAD choosing the steps, 2 runs (75 atoms): 227 to 893 s each on 16 vCPUs (AMD EPYC).", "rev-vdW-DF2 relaxation of a slab in our DFT code (72 atoms): 34 s on 16 vCPUs (AMD EPYC).", "rev-vdW-DF2 single point on a slab in our DFT code, with a search for lower electronic states, 3 runs (72 to 75 atoms): 15 to 532 s each on 16 vCPUs (AMD EPYC, Intel Xeon).", "r²SCAN+rVV10 single point on a slab in our DFT code, with a search for lower electronic states, 2 runs (72 to 75 atoms): 139 to 452 s each on 16 vCPUs (AMD EPYC, Intel Xeon).", "optB88-vdW single point on a slab in our DFT code, with a search for lower electronic states, 2 runs (72 to 75 atoms): 33 to 68 s each on 16 vCPUs (AMD EPYC).", "RPBE single point on a slab in our DFT code, with a search for lower electronic states, 2 runs (72 to 75 atoms): 38 to 51 s each on 16 vCPUs (AMD EPYC).", "searches for saddles and their ends with a learned potential, and not DFT (75 atoms): 25 s on one shared H100.", "rev-vdW-DF2 force constants of an adsorbate by finite differences in our DFT code (75 atoms): 364 s on 16 vCPUs (Intel Xeon)."]}